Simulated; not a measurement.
{"formula": "C12H9NO4S2", "space_group": "P-1", "property": "Bader charges", "method": {"name": "r²SCAN+rVV10, with Bader's analysis of the density", "program": "our DFT code", "known_error": "In our tests on over 100 crystals, our DFT code's and VASP's mean charges of an element differed by 0.01 e in the median, and by about 0.3 e at most, in perchlorates, where our DFT code's match a calculation with all the electrons."}, "notes": ["Sites are numbered by element in the order of the structure's list, and are given only where an element's atoms differ by 0.05 e or more.", "A Bader charge is not an oxidation state: in a salt it's usually smaller, and in an alloy it also counts how the atoms share the space.", "Our own script averages the atoms' charges, and gives any maximum of the density on a bond between two like atoms of a non-metal or metalloid to those atoms.", "The remaining notes are on the crystal's structure and ground state.", "In a crystal of molecules, the gap in r²SCAN+rVV10 was typically 35 to 45% narrower than by G₀W₀ in our tests."], "values": {"mean_charges_e": {"C": -0.02, "H": 0.15, "O": -1.37, "N": -1.44, "S": 2.93}, "charges_of_unlike_sites_e": {"C1": -0.22, "C2": 0.01, "C3": 0.37, "C4": 0.01, "C5": 0.0, "C6": -0.2, "C7": 0.01, "C8": -0.03, "C9": -0.18, "C10": -0.02, "C11": -0.02, "C12": 0.0, "H1": 0.12, "H2": 0.11, "H3": 0.1, "H4": 0.14, "H5": 0.1, "H6": 0.08, "H7": 0.11, "H8": 0.5, "H9": 0.07, "S1": 2.65, "S2": 3.21}, "mean_basin_volumes_Å3": {"C": 10.9, "H": 5.8, "O": 18.0, "N": 14.1, "S": 6.2}}, "structure": {"cell": {"a": 7.899, "b": 8.155, "c": 11.198, "alpha": 104.43, "beta": 92.49, "gamma": 122.3}, "sites": [["C", "2i", -0.0038, 0.2098, 0.3587], ["C", "2i", 0.0516, 0.5308, 0.6621], ["C", "2i", 0.0752, 0.4013, 0.3437], ["C", "2i", 0.2036, 0.9099, 0.6266], ["C", "2i", 0.1711, 0.8961, 0.143], ["C", "2i", 0.2045, 0.0859, 0.2029], ["C", "2i", 0.2123, 0.8537, 0.0242], ["C", "2i", 0.253, 0.651, 0.6493], ["C", "2i", 0.275, 0.2324, 0.1404], ["C", "2i", 0.2792, -0.0022, 0.9619], ["C", "2i", 0.3279, 0.838, 0.6297], ["C", "2i", 0.3076, 0.1849, 0.0189], ["H", "2i", -0.0091, 0.3815, 0.6717], ["H", "2i", 0.1128, 0.7816, 0.19], ["H", "2i", 0.1896, 0.7071, 0.9811], ["H", "2i", 0.2595, 0.057, 0.6149], ["H", "2i", 0.3493, 0.5943, 0.6519], ["H", "2i", 0.3113, -0.0337, 0.869], ["H", "2i", 0.3574, 0.2957, 0.9689], ["H", "2i", 0.3904, 0.5529, 0.4078], ["H", "2i", 0.4835, 0.9288, 0.6171], ["O", "2i", 0.0388, 0.9186, 0.3722], ["O", "2i", 0.2305, 0.5148, 0.1133], ["O", "2i", 0.3464, 0.2763, 0.4484], ["O", "2i", 0.4318, 0.3815, 0.7746], ["N", "2i", 0.2851, 0.5276, 0.3368], ["S", "2i", 0.1543, 0.1188, 0.3585], ["S", "2i", 0.3479, 0.4907, 0.2003]], "relaxed_in": "r²SCAN+rVV10", "starting_structure": "a measured one from the Crystallography Open Database"}, "ground_state": {"method": "r²SCAN+rVV10", "program": "our DFT code", "energy_above_hull_meV_per_atom": 294, "magnetic_order": "none"}, "notes_on_the_results": {"notes": ["The basins leave out 3% of the cell, where the density is under 0.001 electrons per bohr³.", "The remaining notes are on the crystal's structure and ground state.", "Its volume ends 5% smaller than in the measured structure from which it began. The calculation leaves out thermal and zero-point expansion."]}, "run_times": {"this_property": ["Our DFT code, r²SCAN+rVV10 single point with Bader charges (56 atoms, 75 k-points): 46 s on 16 vCPUs (Intel Xeon)."]}}